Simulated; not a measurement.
{"formula": "Y5SnS5", "space_group": "C2/m", "property": "Mössbauer parameters", "of": {"nucleus": "119Sn"}, "method": {"name": "r²SCAN+rVV10", "program": "dft", "known_error": "In our tests its isomer shifts missed 27 measured ones by 0.12 mm/s on average, and its splittings were typically a quarter off, and too large for tin(II)."}, "notes": ["The parameters are for atoms at rest. Velocities are for the γ ray of 23.87 keV. The splitting has the sign of eQVzz, for the excited level's tabulated quadrupole moment Q of −132 mb (Stone, IAEA, INDC(NDS)-0833, 2021).", "The isomer shift is against CaSnO₃ or SnO₂, from the density at the nucleus by a straight line that is fitted to the measured shifts of 27 sites. How well it ranks similar crystals hasn't been tested.", "Spin–orbit coupling is left out, which can move the gradients at and beside Sn. In our tests it moved some heavy elements' by next to nothing, and Bi's in Bi₂Se₃ by over half.", "Where the asymmetry is near 1, the signs and Vzz's axis say little."], "structure": {"cell": {"a": 12.61, "b": 5.662, "c": 8.03, "beta": 108.45}, "sites": [["Y", "2a", 0, 0, 0], ["Y", "4i", 0.3301, 0, 0.6542], ["Y", "4i", 0.3342, 0, 0.1808], ["Sn", "2b", 0, 0.5, 0], ["S", "2d", 0, 0.5, 0.5], ["S", "4i", 0.1685, 0, 0.3335], ["S", "4i", 0.1734, 0, 0.8421]], "relaxed_in": "r²SCAN+rVV10", "starting_structure": "a calculated one from the Alexandria database"}, "values": {"sites": {"Sn": {"isomer_shift_mm_per_s": 1.97, "quadrupole_splitting_mm_per_s": -0.18, "Vzz_1e21_V_per_m2": 1.92, "asymmetry": 0.84, "Vzz_axis": "along b (towards a neighbouring Y)"}}}, "ground_state": {"method": "r²SCAN+rVV10", "program": "dft", "energy_above_hull_meV_per_atom": 81, "magnetic_order": "none"}, "notes_on_the_results": {"notes": ["By Löwdin's projections, Sn's valence shell holds 1.32 s and 3.40 p electrons, of which the p orbital along the axis of Vzz holds 1.10 electrons, and the two across it 1.15 each on average. These counts move charge from anions to cations, so they compare only between sites with like neighbours, and to about 0.03 electron. In our tests an imbalance of under 0.2 electron followed the gradient poorly. In a few test crystals an s electron was worth about +3.6 mm/s of shift, and a p electron −0.4."]}, "run_times": {"this_property": ["r²SCAN+rVV10 single point with electric field gradients, 2 runs (11 atoms): 14 s (384 k-points) and 22 s (810 k-points) on 16 vCPUs (AMD EPYC).", "r²SCAN+rVV10 single point (11 atoms, 384 k-points): 22 s on 16 vCPUs (Intel Xeon).", "Together these used 15 vCPU-minutes."]}}